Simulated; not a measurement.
{"formula": "BaGaF5", "space_group": "P2_12_12_1", "property": "point defect", "of": {"defect": "F vacancy", "site": ["F", "4a", 0.1189, 0.648, 0.1701]}, "method": {"name": "DD-RSH-CAM supercell at one k-point, with the atoms held where r²SCAN left them after a search in PBEsol, and corrected for its size", "program": "VASP 6.6.1, with our DFT code for the band gap and the permittivities, and pydefect 0.10.1 for the correction", "known_error": "Seven anion vacancies' levels were 0.2 eV from measured ones on average."}, "notes": ["Charges from +1 to −1 were calculated, in a supercell of 112 atoms whose images lie 11.4 Å apart. There, at one mean-value k-point, away from Γ, VASP relaxed seven defect structures with PBEsol, and then, with r²SCAN, the best at each charge that the defect held. A relaxation stops, often at its first step in the second functional, once it is predicted to gain under 4 meV more in the first or 8 meV in the second, and that gain is counted. One that runs out of steps may have up to 50 meV left. The size correction (after Kumagai and Oba) uses a static permittivity of 8.8 to 9.1 by axis. Of three sites it is on the one that is lowest at a charge of +1, by 0.15 and 0.81 eV in PBEsol. Its other charges were started only there, and on another site its levels may differ. Of the five sites that F has, only three were calculated.", "In our tests on seven alkali halides, DD-RSH-CAM's gap was within 0.45 eV of the measured one in five, and 0.8 and 1.3 eV too wide in the two fluorides. So this gap may be too wide, and levels may lie nearer one edge or both than is given.", "The remaining notes are on the crystal's structure and ground state.", "The gap of a halide in r²SCAN is typically 25 to 35% too narrow, by our tests."], "caution": "Some of these results are doubtful; see the notes after them.", "values": {"host_band_gap_eV": 12.45, "stable_charges": [1, -1], "transition_levels": [{"charges": "+1/-1", "above_valence_band_eV": 9.61, "below_conduction_band_eV": 2.84}]}, "structure": {"cell": {"a": 4.93, "b": 5.679, "c": 13.933}, "sites": [["Ba", "4a", 0.2243, 0.1561, 0.1586], ["Ga", "4a", 0.1802, 0.1428, 0.4152], ["F", "4a", 0.0158, 0.8619, 0.002], ["F", "4a", 0.0356, 0.8945, 0.4846], ["F", "4a", 0.1189, 0.648, 0.1701], ["F", "4a", 0.1612, 0.0731, 0.8295], ["F", "4a", 0.1905, 0.6018, 0.8447]], "relaxed_in": "r²SCAN", "starting_structure": "a measured one from the Crystallography Open Database"}, "ground_state": {"method": "r²SCAN", "program": "our DFT code", "energy_above_hull_meV_per_atom": 0, "magnetic_order": "none"}, "notes_on_the_results": {"notes": ["VASP then ran DD-RSH-CAM on three of the defect's structures and on the perfect cell, with the atoms held. Those are the states that were stable in r²SCAN or might become so, and the hybrid hasn't tested any other charge. The valence-band top is the perfect cell's highest level, moved by r²SCAN's step from its k-point to the true top, and the gap of 12.5 eV is DD-RSH-CAM's by our DFT code. DD-RSH-CAM's share of exact exchange falls from 100% at short range to 43% at long range, which is the inverse of the crystal's electronic permittivity, and is half way between at 0.3 Å.", "As the Fermi level rises through the gap, the defect's charge goes from +1 to −1. (+1/−1) lies 9.61 eV above the valence-band top and 2.84 eV below the conduction-band bottom. It takes more than one electron at once (negative U), and there the charge 0 lies 0.13 eV higher.", "Counting from the valence-band top, the study from r²SCAN's energies, in HSE06's gap of 8.5 eV, has (+1/−1) at 6.52 eV. That puts (+1/−1) 2.02 eV below HSE06's conduction-band bottom.", "At a charge of +1, its nearest Ga (at first 1.89 Å away) moves about 0.15 Å outwards. At a charge of −1, its nearest Ga (at first 1.89 Å away) moves about 0.55 Å inwards.", "At a charge of 0, DD-RSH-CAM leaves a force of 0.9 eV/Å, net of any in the perfect cell, on an atom of a localised state that misses being stable by 0.13 eV, so that state might gain up to some tenths of an eV by relaxing.", "The remaining notes are on the crystal's structure and ground state.", "Learned potentials relaxed some other structures of this formula and put them higher, and DFT didn't calculate them, so one may still be lower."]}, "run_times": {"this_property": ["Our DFT code, r²SCAN DFPT permittivity and Born charges with their ground state (28 atoms, 24 k-points, further k-points of its own for the field's response): 21 s on 16 vCPUs (AMD EPYC).", "Our DFT code, RPA@r²SCAN dielectric matrix at one q-point with its ground state (28 atoms, 2 k-points, 1,627 empty bands, 150 eV screening cutoff): 2.4 min on 16 vCPUs (Intel Xeon).", "Our DFT code, DD-RSH-CAM single point (28 atoms, 18 k-points): 2.2 min on 16 vCPUs (AMD EPYC).", "Our DFT code, DD-RSH-CAM's screened stand-in single point with band energies (28 atoms, 18 k-points, bands at 1 k-point): 2.1 min on 16 vCPUs (AMD EPYC).", "Our DFT code, r²SCAN single point (28 atoms, 24 k-points): 24 s on 4 vCPUs (AMD EPYC).", "Our DFT code, HSE06 single point with band energies (28 atoms, 18 k-points, bands at 1 k-point): 2.1 min on 16 vCPUs (AMD EPYC).", "Our DFT code, r²SCAN single point with band energies (28 atoms, 64 k-points, bands at 4 k-points): 36 s on 4 vCPUs (AMD EPYC).", "Our DFT code, r²SCAN DFPT Γ-point phonons, permittivity and Born charges with their ground state (28 atoms, 24 k-points, further k-points of its own for the field's response): 1.9 min on 16 vCPUs (AMD EPYC).", "pydefect, finite-size charge corrections, 8 runs: 2 to 3 s each on 4 vCPUs, summing to 22 s.", "Its runs, timed or not, include those on the perfect crystal, and the semilocal search for the defect's structures."]}}